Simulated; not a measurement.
{"material": "P4/nmm InBi(102) on C2/c Nb₂O₅(100)", "family": "metals on semiconductors and insulators", "design": {"substrate": "Nb2O5", "film": "InBi", "fit": 1}, "method": "One abrupt interface between two stoichiometric slabs in vacuum, at 0 K, with the film strained to the substrate. Indices are on the axes of each space group's standard setting. Each crystal was relaxed beforehand in r²SCAN+rVV10 in VASP. The learned potential PET-MAD ranked its faces and endings, and with D3 chose the arrangement, and but for magnetic metals and some other magnets set the film's thinning and inner displacements and each slab's far face, which DFT holds as they are. r²SCAN+rVV10 in our DFT code (PAW, 480 eV, dipole correction) relaxed up to 6 Å on each side of the interface, and the same atoms of each slab alone, for up to three pairs of endings. The values are those of the pair with the highest work of separation less the cost of its two cuts, which is the potential's less what the bare slabs gain in DFT. Band edges are those of the unstrained bulk crystals in HSE06, plus any spin–orbit shift from r²SCAN in VASP, lined up by the atoms' potentials in each slab's middle, and followed to the interface along any field there.", "check_against_measurements": {"summary": "The barriers were compared with published measurements on 249 pairs, whatever face was measured and with a pair's two barriers related by its measured gap, and were 0.45 eV off for electrons and 0.53 for holes (root mean square), with the largest misses on wide gaps. Their differences between two substrates under one metal beat predicting none, though for electrons only narrowly without the gaps of over 5 eV, but those between two metals on one substrate didn't: they were 0.44 eV off against 0.38, though 70% of those measured at 0.2 eV or more had the right sign. The works were compared with those of 62 pairs, mostly from liquid drops on ceramics or glass and then raised by 28% (the median by which the solid metals' calculated surface energies exceed their liquids' measured surface tensions), and were 0.76 J/m² too high on average, most of all on nitrides, SiC and diamond, and their differences were worse than predicting none (1.04 against 0.54 J/m²). The dipole is unchecked. Where two metals' barriers were calculated to differ by 0.65 eV or more, the measured difference was typically a third of that, so a ranking of metals is the calculation's, and may not hold in real contacts. The 25 electron barriers that were calculated at 0.6 eV or less, with 1.5 eV or more for holes, were 0.5 eV too low on average. About a fifth of the library was added after this comparison: most of its magnets, ordered alloys and semimetals, every crystal of over 24 atoms, and those with Pr, Nd or a noble gas. Eleven electron barriers with those metals, seven of them Cr's, were then 0.77 eV off, or 0.43 without Cr on BN, which was 2.2 eV too low. Three more were stopped unfinished.", "properties": {"electron barrier": {"bar": "missed, with an error in a change of substrate of 0.63 eV, against a bar of 0.40 and 1.31 for predicting no change", "least_change_taken_as_resolved": "0.65 eV"}, "hole barrier": {"bar": "missed, with an error in a change of substrate of 0.80 eV, against a bar of 0.40 and 1.71 for predicting no change", "least_change_taken_as_resolved": "0.8 eV"}}, "failed": {"a barrier's change between two metals on one substrate": "an error of 0.44 eV, against a bar of 0.40 and 0.38 for predicting no change", "work of separation": "an error in a change of 1.04 J/m², against a bar of 0.45 and 0.54 for predicting no change"}}, "known_limit": "Against measurements of liquid metals on crystals with a gap, this method's works of separation did worse than predicting no change. They are those of ideal, clean faces, and can be many times the measured ones, above all on diamond, SiC and nitrides. Our DFT code often warns that a k-mesh, which is shifted off Γ, lacks the crystal's symmetry. For 107 bulk crystals with that warning, the HSE06 gaps were within 0.1 eV of VASP's. Its effect on the slabs is untested.", "warnings": ["Nothing tests how far the two crystals would react in time, or whether this interface could be grown. Other faces, endings or oxygen contents can give very different values."], "caution": "Some of these results are doubtful; see the notes after them.", "substrate": {"formula": "Nb2O5", "space_group": "C2/c", "lattice_lengths_A": [12.77, 4.868, 5.545], "face": "(100)", "cells_in_the_ending": 1, "outer_planes_before_relaxing": "O₂, Nb₂ at 0.8 Å, O₂ at 1.2 Å, O₂ at 2.5 Å", "on_the_relaxed_bare_face": "each element's outermost atom lies at a depth of 0.0 Å for O and 0.8 Å for Nb", "hse06_gap_eV": 4.11, "r2scan_rvv10_gap_without_spin_orbit_coupling_eV": 3.09, "spin_orbit_coupling_included": true, "bare_ionisation_energy_eV": 8.78, "bare_electron_affinity_eV": 4.68}, "film": {"formula": "InBi", "space_group": "P4/nmm", "lattice_lengths_A": [4.867, 4.867, 5.165], "face": "(102)", "cells_in_the_ending": 1, "outer_planes_before_relaxing": "Bi, In at 0.5 Å, In at 1.7 Å, Bi₂ at 2.2 Å (the cut goes through a plane of Bi₂, and leaves it partly filled, with Bi)", "on_the_relaxed_bare_face": "each element's outermost atom lies at a depth of 0.0 Å for Bi and 0.8 Å for In", "note": "The lattice lengths are the unstrained crystal's, and the bare levels the strained film's.", "bare_work_function_eV": 4.23}, "fit": "1 cell of InBi(102) on 2 of Nb₂O₅(100), with [010] along [010], in 54.0 Å² and 108 atoms; the film is strained by +0.6% and +0.0% in the plane and −0.1% along its normal", "values": {"electron_barrier_eV": 0.18, "hole_barrier_eV": 3.92, "work_of_separation_J_per_m2": 0.37, "shortest_distance_across_A": 2.2, "interface_dipole_eV": -0.63}, "standard_errors": {"electron_barrier_eV": 0.2, "hole_barrier_eV": 0.2, "interface_dipole_eV": 0.2}, "definitions": {"electron_barrier_eV": "The substrate's conduction edge less the Fermi level.", "hole_barrier_eV": "The Fermi level less the substrate's valence edge.", "work_of_separation_J_per_m2": "The energy to part the interface into two relaxed slabs, with the film still strained.", "shortest_distance_across_A": "The shortest distance between an atom of the substrate and one of the film.", "interface_dipole_eV": "How far joining raises the film's levels against the substrate's, from where a common vacuum level puts them.", "standard_errors": "Rough allowances for tied endings, a field in a slab, charge in r²SCAN's bands or a semimetal's gap on the k-mesh. They aren't statistical, and leave out the method's own error."}, "search": ["the learned potential PET-MAD, with D3's dispersion, relaxed 32 placings, and has a work of separation of 0.54 J/m² for this one", "Nb₂O₅ ends, before relaxing and in one cell of its face, in O₂, Nb₂ at 0.8 Å, O₂ at 1.2 Å, O₂ at 2.5 Å", "InBi ends, before relaxing and in one cell of its face, in Bi, In at 0.5 Å, In at 1.7 Å, Bi₂ at 2.2 Å (the cut goes through a plane of Bi₂, and leaves it partly filled, with Bi)"], "other_endings": [], "bonding": "shortest distance across 2.20 Å (In–O, the film's atom first); contacts within 1.17 times their covalent radii and 0.7 Å of both atoms' shortest: In–O 3.7 per nm² at 2.20–2.38 Å, Bi–Nb 1.9 per nm² at 3.14 Å", "structure": {"cell_A": [[4.868, 0.0, 0.0], [0.0, 11.089, 0.0], [0.0, 0.0, 46.08]], "symbols": "O O Nb Nb O O O O O O Nb Nb O O O O Nb Nb O O O O O O Nb Nb O O O O Nb Nb O O O O O O Nb Nb O O O O Nb Nb O O O O O O Nb Nb O O O O Nb Nb O O O O O O Nb Nb O O O O Nb Nb O O O O O O Nb Nb O O Bi In In Bi Bi In In Bi Bi In In Bi Bi In In Bi Bi In In Bi Bi In In Bi", "substrate_atoms": 84, "positions_from_the_learned_potential_A": [[0.14, 5.12, 6.77], [4.73, 2.35, 6.76], [1.08, 3.54, 7.56], [3.78, 0.77, 7.56], [2.33, 2.12, 7.55], [2.54, 4.9, 7.55], [4.35, 0.87, 9.36], [0.51, 3.64, 9.36], [2.71, 2.78, 10.69], [2.15, 5.55, 10.69], [3.68, 1.32, 11.09], [1.18, 4.09, 11.09], [4.52, 4.97, 11.9], [0.35, 2.2, 11.9], [2.79, 1.14, 12.99], [2.08, 3.91, 12.99], [3.61, 4.81, 13.81], [1.26, 2.03, 13.81], [4.59, 3.34, 14.19], [0.28, 0.57, 14.19], [1.95, 2.5, 15.53], [2.92, 5.27, 15.53], [0.28, 4.43, 16.87], [4.59, 1.66, 16.87], [1.26, 2.97, 17.25], [3.61, 0.19, 17.25], [2.08, 1.09, 18.06], [2.79, 3.86, 18.06], [0.35, 2.79, 19.18], [4.52, 0.03, 19.18], [1.2, 0.89, 19.95], [3.67, 3.67, 19.92], [2.16, 4.99, 20.38], [2.71, 2.22, 20.39], [4.4, 4.15, 21.68], [0.51, 1.33, 21.75], [2.62, 0.22, 23.42], [2.26, 3.03, 23.36], [3.81, 4.26, 23.42], [1.11, 1.54, 23.49], [4.64, 2.69, 24.25], [0.16, 5.48, 24.28], [0.14, 10.67, 6.77], [4.73, 7.89, 6.76], [1.08, 9.08, 7.56], [3.78, 6.31, 7.56], [2.33, 7.67, 7.55], [2.54, 10.44, 7.55], [4.35, 6.41, 9.36], [0.51, 9.19, 9.36], [2.71, 8.32, 10.69], [2.15, 0.01, 10.69], [3.68, 6.86, 11.09], [1.18, 9.64, 11.09], [4.52, 10.52, 11.9], [0.35, 7.74, 11.9], [2.79, 6.69, 12.99], [2.08, 9.46, 12.99], [3.61, 10.35, 13.81], [1.26, 7.58, 13.81], [4.59, 8.89, 14.19], [0.28, 6.12, 14.19], [1.95, 8.04, 15.53], [2.92, 10.82, 15.53], [0.28, 9.97, 16.87], [4.59, 7.2, 16.87], [1.26, 8.51, 17.25], [3.61, 5.74, 17.25], [2.08, 6.63, 18.06], [2.79, 9.4, 18.06], [0.35, 8.34, 19.17], [4.52, 5.57, 19.18], [1.2, 6.44, 19.93], [3.67, 9.21, 19.91], [2.16, 10.53, 20.39], [2.72, 7.76, 20.38], [4.4, 9.68, 21.68], [0.51, 6.93, 21.73], [2.59, 5.76, 23.45], [2.44, 8.47, 23.5], [3.75, 9.81, 23.39], [1.11, 6.96, 23.47], [0.05, 8.32, 24.4], [0.22, 10.94, 24.37], [3.43, 8.78, 39.32], [3.43, 0.63, 38.7], [1.0, 9.6, 37.71], [1.0, 1.55, 37.26], [3.41, 4.46, 37.16], [3.43, 7.45, 36.57], [0.98, 5.35, 35.56], [1.0, 8.4, 34.93], [3.41, 0.2, 35.01], [3.42, 3.22, 34.4], [0.98, 1.05, 33.3], [0.98, 4.1, 32.77], [3.41, 6.91, 32.69], [3.41, 9.96, 32.16], [0.96, 7.74, 30.98], [0.98, 10.77, 30.51], [3.61, 2.62, 30.58], [3.31, 5.65, 29.88], [1.12, 3.62, 28.9], [0.74, 6.58, 28.21], [3.29, 9.19, 27.69], [4.26, 0.94, 28.03], [0.87, 9.65, 26.01], [1.84, 1.89, 26.67]], "relaxed_positions_A": [[0.14, 5.12, 6.77], [4.73, 2.35, 6.76], [1.08, 3.54, 7.56], [3.78, 0.77, 7.56], [2.33, 2.12, 7.55], [2.54, 4.9, 7.55], [4.35, 0.87, 9.36], [0.51, 3.64, 9.36], [2.71, 2.78, 10.69], [2.15, 5.55, 10.69], [3.68, 1.32, 11.09], [1.18, 4.09, 11.09], [4.52, 4.97, 11.9], [0.35, 2.2, 11.9], [2.79, 1.14, 12.99], [2.08, 3.91, 12.99], [3.61, 4.81, 13.81], [1.26, 2.03, 13.81], [4.59, 3.34, 14.19], [0.28, 0.57, 14.19], [1.95, 2.5, 15.53], [2.92, 5.27, 15.53], [0.28, 4.43, 16.87], [4.59, 1.66, 16.87], [1.26, 2.97, 17.25], [3.61, 0.19, 17.25], [2.08, 1.09, 18.06], [2.79, 3.86, 18.06], [0.35, 2.8, 19.17], [4.52, 0.03, 19.16], [1.18, 0.92, 19.99], [3.68, 3.69, 19.94], [2.16, 5.02, 20.37], [2.7, 2.24, 20.38], [4.4, 4.17, 21.68], [0.49, 1.31, 21.74], [2.59, 0.2, 23.42], [2.24, 3.03, 23.32], [3.8, 4.29, 23.43], [1.11, 1.58, 23.53], [4.59, 2.68, 24.22], [0.17, 5.46, 24.27], [0.14, 10.67, 6.77], [4.73, 7.89, 6.76], [1.08, 9.08, 7.56], [3.78, 6.31, 7.56], [2.33, 7.67, 7.55], [2.54, 10.44, 7.55], [4.35, 6.41, 9.36], [0.51, 9.19, 9.36], [2.71, 8.32, 10.69], [2.15, 0.01, 10.69], [3.68, 6.86, 11.09], [1.18, 9.64, 11.09], [4.52, 10.52, 11.9], [0.35, 7.74, 11.9], [2.79, 6.69, 12.99], [2.08, 9.46, 12.99], [3.61, 10.35, 13.81], [1.26, 7.58, 13.81], [4.59, 8.89, 14.19], [0.28, 6.12, 14.19], [1.95, 8.04, 15.53], [2.92, 10.82, 15.53], [0.28, 9.97, 16.87], [4.59, 7.2, 16.87], [1.26, 8.51, 17.25], [3.61, 5.74, 17.25], [2.08, 6.63, 18.06], [2.79, 9.4, 18.06], [0.35, 8.35, 19.16], [4.52, 5.58, 19.16], [1.19, 6.48, 19.95], [3.68, 9.25, 19.94], [2.17, 10.55, 20.38], [2.71, 7.78, 20.37], [4.39, 9.68, 21.69], [0.51, 6.93, 21.73], [2.58, 5.74, 23.48], [2.45, 8.44, 23.5], [3.74, 9.83, 23.43], [1.1, 7.0, 23.49], [0.05, 8.31, 24.39], [0.2, 10.93, 24.35], [3.49, 8.77, 39.33], [3.5, 0.62, 38.71], [1.06, 9.59, 37.73], [1.06, 1.54, 37.28], [3.48, 4.45, 37.18], [3.49, 7.44, 36.59], [1.05, 5.35, 35.57], [1.06, 8.4, 34.95], [3.48, 0.19, 35.02], [3.48, 3.22, 34.42], [1.05, 1.04, 33.31], [1.05, 4.09, 32.79], [3.48, 6.9, 32.7], [3.48, 9.95, 32.17], [1.03, 7.77, 30.96], [1.06, 10.8, 30.5], [3.53, 2.6, 30.52], [3.4, 5.64, 29.9], [1.09, 3.6, 28.9], [0.89, 6.53, 28.17], [3.39, 9.15, 27.68], [4.2, 0.96, 27.97], [0.94, 9.75, 26.06], [1.81, 1.93, 26.57]], "largest_force_eV_per_A": 0.058}, "notes_on_the_results": {"warnings": ["Alone, the slab of Nb₂O₅ has states deep in its gap, as a face that isn't fully reconstructed does. Its bare levels, the dipole and the work may therefore be far from a real surface's, and so may the line-up where the crystals hardly bond.", "The Fermi level has reached r²SCAN's own conduction band, whose carriers hold it back, so the barriers are less sure. The edges are read just behind the relaxed atoms.", "The calculated cell of InBi differs in shape from its measured one by over 5%, so the fit and the strains may not be the real crystal's."]}, "run_times": ["structure search with the learned potential PET-MAD and D3 (108 atoms): 312 s on 16 vCPUs (AMD EPYC).", "r²SCAN+rVV10 potentials and edges of a bulk crystal in our DFT code (14 atoms): 8 s on 16 vCPUs (Intel Xeon).", "HSE06 band edges of a bulk crystal in our DFT code (14 atoms): 19 s on 16 vCPUs (Intel Xeon).", "r²SCAN+rVV10 relaxation of a slab in our DFT code, 3 runs (24 to 108 atoms): 58 to 261 s each on 16 vCPUs (Intel Xeon).", "r²SCAN+rVV10 single point of a slab in our DFT code, 3 runs (24 to 108 atoms): 50 to 265 s each on 16 vCPUs (Intel Xeon)."]}